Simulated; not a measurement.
{"material": "amorphous Zr₀.₈Sn₀.₂O₂ on 4H-SiC", "family": "amorphous insulators on GaN and silicon carbide", "design": {"channel": "4H-SiC", "host": "Zr", "guest": "Sn", "share": 0.2, "nitrogen": 0}, "what": "one cell of amorphous Zr₀.₈Sn₀.₂O₂", "formula": "Sn7Zr28O70", "method": "Quenched from the melt with the learned potential PET-MAD, which also gave the vibrations, and relaxed with its cell in r²SCAN (our DFT code). The gap with vibrations is from one snapshot, so its difference from the gap at rest is noisy. A gap is at Γ. It passes over one filled level for every 20 anions, and up to as many empty ones that are spread over fewer than ten atoms. The optical permittivity is from r²SCAN in VASP.", "check_against_measurements": {"summary": "Barriers for holes were compared with 18 photoemission values from three groups, mostly of simple oxides on GaN. A change of insulator within one group's values was 0.63 eV off, against 1.03 eV for predicting no change, but among the metal oxides alone it was hardly better than predicting no change. Barriers for electrons failed the same check (1.6 eV off, no better than no change), and oxynitrides, the interface's own dipole and the other properties are unchecked.", "properties": {"barrier for holes": {"bar": "missed, with an error in a change of 0.63 eV, where 0.5 was allowed and predicting no change gives 1.03", "least_change_taken_as_resolved": "0.65 eV"}}, "failed": {"barrier for electrons": "an error in a change of 1.63 eV, against a bar of 0.50 and 1.60 for predicting no change"}}, "known_limit": "Against 12 measured cases on GaN and SiC, ten of this method's conduction edges were within about 0.8 eV, as often high as low. MgO's was about 3 eV too low, and that of an oxide of Al and Ti 1.5 eV too high. So a change in the barrier for electrons between insulators was no better than predicting none.", "caveats": ["By our own rule, a cell is partly crystallised if its cations' strongest Bragg peak is over half a perfect crystal's. Glassy ones have 0.15 to 0.4 of it, and some lie between.", "The hybrid's gaps of these glasses can miss those of real films by about 2 eV either way. Silica's is 9.9 eV against a measured 8.9 (Afanas'ev and Stesmans, 2000), and MgO's barriers on GaN are 2.3 eV for holes and 0.1 for electrons, against a measured 1.2 and 2.8 (Supardan and colleagues, 2019)."], "quench_ps": 13.8, "partly_crystallised": false, "density_g_cm3": 5.451, "optical_permittivity_zz": 4.36, "gap_ev": {"r2scan": 3.423, "hse06": 4.453, "dielectric_dependent_pbe0": 5.008, "dielectric_dependent_pbe0_with_vibrations": 4.764}, "cations": {"Sn": {"anions_around": 5.571, "median_bond_angstrom": 2.069}, "Zr": {"anions_around": 6.357, "median_bond_angstrom": 2.124}}, "largest_force_left_ev_angstrom": 0.021, "structure_from_learned_potential": {"lattice_angstrom": [[11.217, 0.0, 0.0], [0.0, 11.217, 0.0], [0.0, 0.0, 11.217]], "sites_fractional": [["O", 0.5587, 0.6194, 0.5876], ["O", 0.1573, 0.1798, 0.9129], ["O", 0.5217, 0.6604, 0.3537], ["O", 0.8836, 0.897, 0.2268], ["O", 0.1519, 0.7751, 0.2761], ["O", 0.8988, 0.3657, 0.7115], ["Zr", 0.1744, 0.0952, 0.764], ["Zr", 0.0001, 0.8895, 0.6146], ["Zr", 0.7223, 0.5972, 0.0369], ["Zr", 0.5484, 0.7895, 0.5226], ["Zr", 0.421, 0.5647, 0.6843], ["Sn", 0.0571, 0.9299, 0.2684], ["Zr", 0.4825, 0.2599, 0.3699], ["O", 0.6082, 0.4132, 0.7279], ["O", 0.2211, 0.2458, 0.1574], ["O", 0.8331, 0.9524, 0.6036], ["Zr", 0.4122, 0.2367, 0.0819], ["O", 0.2641, 0.651, 0.688], ["O", 0.2992, 0.2657, 0.4298], ["Zr", 0.5593, 0.3846, 0.8992], ["O", 0.4433, 0.7317, 0.8313], ["O", 0.0718, 0.5074, 0.5417], ["Zr", 0.7527, 0.645, 0.6687], ["Sn", 0.091, 0.6366, 0.3813], ["O", 0.7028, 0.1676, 0.6342], ["O", 0.7077, 0.7745, 0.0107], ["O", 0.7834, 0.5769, 0.8319], ["O", 0.3516, 0.1287, 0.6896], ["O", 0.4942, 0.8913, 0.0094], ["O", 0.9733, 0.3251, 0.0277], ["Zr", 0.072, 0.1592, 0.0594], ["Zr", 0.6075, 0.8627, 0.8667], ["O", 0.1539, 0.2636, 0.6663], ["Zr", 0.5359, 0.073, 0.623], ["O", 0.8484, 0.3165, 0.488], ["O", 0.6219, 0.9524, 0.5173], ["O", 0.7257, 0.5658, 0.2111], ["O", 0.0968, 0.7953, 0.7585], ["Zr", 0.2845, 0.8232, 0.7608], ["O", 0.7572, 0.5152, 0.5429], ["O", 0.5544, 0.5479, 0.9978], ["O", 0.1076, 0.7417, 0.5215], ["O", 0.0812, 0.3695, 0.2848], ["Zr", 0.8396, 0.9114, 0.0481], ["O", 0.4233, 0.2719, 0.9103], ["O", 0.973, 0.9197, 0.4321], ["O", 0.4094, 0.359, 0.2399], ["Sn", 0.3258, 0.2813, 0.6091], ["O", 0.3789, 0.0664, 0.0769], ["O", 0.4294, 0.0738, 0.4583], ["Sn", 0.3856, 0.6138, 0.9688], ["O", 0.2351, 0.7242, 0.9384], ["O", 0.3821, 0.8975, 0.2363], ["Zr", 0.1628, 0.1993, 0.333], ["O", 0.7231, 0.7387, 0.4642], ["O", 0.2623, 0.9606, 0.8723], ["O", 0.762, 0.093, 0.3699], ["O", 0.5927, 0.2661, 0.05], ["O", 0.646, 0.7844, 0.7064], ["O", 0.9048, 0.5547, 0.0334], ["Zr", 0.0669, 0.658, 0.9785], ["O", 0.6016, 0.0227, 0.7844], ["O", 0.9148, 0.7153, 0.6458], ["O", 0.5099, 0.2561, 0.5624], ["O", 0.4084, 0.4886, 0.8385], ["O", 0.2576, 0.5736, 0.3309], ["Zr", 0.5475, 0.981, 0.1735], ["Zr", 0.3081, 0.9029, 0.0553], ["Zr", 0.8907, 0.4238, 0.8789], ["Zr", 0.3072, 0.9549, 0.4849], ["O", 0.0405, 0.5482, 0.8299], ["O", 0.6137, 0.3888, 0.4075], ["Sn", 0.9537, 0.4532, 0.1783], ["Zr", 0.8811, 0.2102, 0.3497], ["O", 0.4239, 0.897, 0.6407], ["Zr", 0.7794, 0.9179, 0.4073], ["O", 0.6421, 0.8888, 0.2852], ["Zr", 0.767, 0.2152, 0.0446], ["O", 0.1098, 0.5483, 0.1218], ["O", 0.1901, 0.9555, 0.6255], ["O", 0.3464, 0.4477, 0.5833], ["Sn", 0.0812, 0.6352, 0.6723], ["O", 0.0139, 0.1229, 0.2462], ["O", 0.5193, 0.1499, 0.2404], ["Zr", 0.6737, 0.5716, 0.3802], ["O", 0.9157, 0.0794, 0.0304], ["O", 0.7396, 0.4068, 0.9767], ["O", 0.3661, 0.7118, 0.1152], ["O", 0.6967, 0.0429, 0.0805], ["O", 0.8316, 0.3127, 0.2086], ["O", 0.799, 0.2129, 0.8693], ["Zr", 0.2442, 0.4402, 0.2001], ["O", 0.3212, 0.4641, 0.0492], ["O", 0.1444, 0.9799, 0.1116], ["O", 0.9755, 0.7979, 0.0121], ["Zr", 0.6838, 0.3444, 0.5793], ["Zr", 0.0087, 0.3438, 0.5778], ["Sn", 0.362, 0.7234, 0.2902], ["O", 0.7885, 0.9296, 0.8672], ["O", 0.0389, 0.205, 0.4621], ["O", 0.3679, 0.7886, 0.4567], ["O", 0.9983, 0.0485, 0.7334], ["O", 0.1917, 0.0215, 0.3624], ["O", 0.9409, 0.5736, 0.3157], ["Zr", 0.8044, 0.066, 0.7528]]}, "structure_after_r2scan": {"lattice_angstrom": [[11.166, -0.277, -0.144], [-0.277, 11.141, 0.414], [-0.144, 0.414, 11.057]], "sites_fractional": [["O", 0.5658, 0.6825, 0.6008], ["O", 0.1958, 0.1786, 0.9327], ["O", 0.5508, 0.6638, 0.3259], ["O", 0.8822, 0.9041, 0.2391], ["O", 0.1527, 0.7896, 0.3202], ["O", 0.9337, 0.2932, 0.7485], ["Zr", 0.2078, 0.1083, 0.7599], ["Zr", 0.0039, 0.9022, 0.6445], ["Zr", 0.7148, 0.6155, 0.007], ["Zr", 0.549, 0.8135, 0.4518], ["Zr", 0.3954, 0.6209, 0.641], ["Sn", 0.0547, 0.9379, 0.2816], ["Zr", 0.5, 0.3019, 0.3192], ["O", 0.5618, 0.3567, 0.6757], ["O", 0.2056, 0.2582, 0.1558], ["O", 0.8519, 0.9763, 0.6282], ["Zr", 0.3568, 0.2601, 0.0239], ["O", 0.2492, 0.6231, 0.7703], ["O", 0.3342, 0.2755, 0.3954], ["Zr", 0.5839, 0.3926, 0.8613], ["O", 0.4282, 0.7463, 0.8779], ["O", 0.0662, 0.5034, 0.5582], ["Zr", 0.7387, 0.648, 0.6657], ["Sn", 0.0992, 0.6243, 0.3991], ["O", 0.7044, 0.1615, 0.6613], ["O", 0.6911, 0.7885, 0.0507], ["O", 0.743, 0.4924, 0.7832], ["O", 0.3712, 0.1446, 0.6517], ["O", 0.4948, 0.9306, 0.02], ["O", 0.9762, 0.3222, 0.0286], ["Zr", 0.0623, 0.1657, 0.0537], ["Zr", 0.5885, 0.8614, 0.8864], ["O", 0.1913, 0.2845, 0.6835], ["Zr", 0.5401, 0.0615, 0.6031], ["O", 0.8672, 0.3166, 0.5005], ["O", 0.6479, 0.9339, 0.5467], ["O", 0.7594, 0.571, 0.1919], ["O", 0.0865, 0.7829, 0.7883], ["Zr", 0.2739, 0.8232, 0.7952], ["O", 0.7465, 0.5169, 0.5431], ["O", 0.5513, 0.5312, 0.9897], ["O", 0.1398, 0.7266, 0.5445], ["O", 0.0608, 0.3775, 0.2774], ["Zr", 0.8288, 0.9215, 0.0556], ["O", 0.4025, 0.2999, 0.843], ["O", 0.9871, 0.9186, 0.4578], ["O", 0.4054, 0.3674, 0.1733], ["Sn", 0.3768, 0.323, 0.6609], ["O", 0.3767, 0.0916, 0.1171], ["O", 0.4336, 0.9621, 0.4717], ["Sn", 0.3823, 0.5783, 0.9402], ["O", 0.2175, 0.7716, 0.9885], ["O", 0.3857, 0.8574, 0.2174], ["Zr", 0.1876, 0.1972, 0.3406], ["O", 0.7409, 0.7476, 0.4571], ["O", 0.2867, 0.9804, 0.8755], ["O", 0.7942, 0.106, 0.3771], ["O", 0.5455, 0.2657, 0.0059], ["O", 0.6894, 0.713, 0.8316], ["O", 0.8921, 0.5606, 0.0062], ["Zr", 0.0506, 0.6825, 0.9652], ["O", 0.5164, 0.9658, 0.7578], ["O", 0.9131, 0.7164, 0.6525], ["O", 0.5585, 0.2156, 0.4825], ["O", 0.4598, 0.5226, 0.7863], ["O", 0.2419, 0.5564, 0.3242], ["Zr", 0.5439, 0.0059, 0.1765], ["Zr", 0.2952, 0.9294, 0.0618], ["Zr", 0.8806, 0.4001, 0.8876], ["Zr", 0.2696, 0.8785, 0.4857], ["O", 0.0152, 0.5365, 0.8336], ["O", 0.6255, 0.4205, 0.3792], ["Sn", 0.9282, 0.4849, 0.1813], ["Zr", 0.9124, 0.235, 0.3498], ["O", 0.358, 0.8014, 0.6422], ["Zr", 0.7981, 0.9367, 0.4361], ["O", 0.6309, 0.9137, 0.3125], ["Zr", 0.7075, 0.2391, 0.0825], ["O", 0.0897, 0.5677, 0.1174], ["O", 0.195, 0.9535, 0.6417], ["O", 0.3486, 0.4717, 0.5611], ["Sn", 0.0744, 0.6261, 0.6885], ["O", 0.0179, 0.1262, 0.2466], ["O", 0.5842, 0.1844, 0.2271], ["Zr", 0.7155, 0.5918, 0.3653], ["O", 0.9281, 0.0716, 0.9786], ["O", 0.7292, 0.4118, 0.9998], ["O", 0.3497, 0.6006, 0.1208], ["O", 0.7051, 0.0532, 0.0972], ["O", 0.8213, 0.3286, 0.2154], ["O", 0.7603, 0.2348, 0.8936], ["Zr", 0.2229, 0.4488, 0.169], ["O", 0.269, 0.4376, 0.9875], ["O", 0.1356, 0.9835, 0.1194], ["O", 0.9451, 0.8008, 0.0081], ["Zr", 0.6878, 0.3295, 0.5522], ["Zr", 0.0307, 0.3261, 0.602], ["Sn", 0.3777, 0.6817, 0.2707], ["O", 0.7499, 0.9639, 0.8735], ["O", 0.0669, 0.2124, 0.4719], ["O", 0.3699, 0.728, 0.4443], ["O", 0.0291, 0.0631, 0.746], ["O", 0.2042, 0.0193, 0.3701], ["O", 0.9369, 0.5849, 0.3339], ["Zr", 0.8355, 0.1055, 0.7853]]}, "run_times": ["r²SCAN and HSE06 on the channel's crystal in our DFT code (8 atoms): 8 s on 16 vCPUs (Intel Xeon).", "melt, quench and vibrations of the glass with PET-MAD, 6 runs (105 atoms): 2,081 to 3,328 s each on 4 vCPUs (AMD EPYC).", "r²SCAN relaxation of the glass in our DFT code, 6 runs (105 atoms): 157 to 739 s each on 16 vCPUs (AMD EPYC, Intel Xeon).", "levels of the glass in our DFT code, once with HSE06 and twice with dielectric-dependent PBE0, 6 runs (105 atoms): 251 to 497 s each on 16 vCPUs (AMD EPYC, Intel Xeon).", "melt and quench of the insulator on the channel with PET-MAD, 10 runs (270 atoms): 1,268 to 1,880 s each on 16 vCPUs (AMD EPYC).", "r²SCAN relaxation of the stack in our DFT code, 10 runs (366 atoms): 175 to 508 s each on 16 vCPUs (AMD EPYC, Intel Xeon)."]}